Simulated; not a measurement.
{"formula": "Zn9Mn3(PO4)8", "space_group": "P-1", "property": "effective masses", "method": {"name": "r²SCAN+U without spin–orbit coupling or phonons, as the bare bands' conductivity masses, averaged over each edge's carriers at 300 K", "program": "The DFT code and BoltzTraP2 26.3.1"}, "notes": ["A carrier's mass is the harmonic mean over directions.", "The distance to the next band is the least at one k-point, among the states within 0.1 eV of the edge.", "A density-of-states mass is that of one band with both spins which would hold as many carriers.", "The moments are held in their order, which a real crystal may have lost at 300 K. Another order, even of nearly the same energy, can halve or double a heavy mass.", "Values are capped at 50 mₑ. A heavier mass is only rough, and the interpolation's noise can make it far too light.", "The calculated cell is nearly 2 copies of a smaller one. That folds the bands, so the next band can be the same one, brought from another wavevector.", "These masses can depend strongly on the U, and with the same U two codes differed by a quarter in one of our tests. Real carriers in such a crystal may hop as small polarons, which are left out.", "The remaining notes are on the crystal's structure and ground state.", "In our tests on oxides of divalent Mn or Ni, the gap in r²SCAN with a U was mostly too narrow, by up to 1.8 eV.", "r²SCAN+U can choose the wrong magnetic order, or give one to a crystal that really has none."], "caution": "Some of these results are doubtful; see the notes after them.", "values": {"electron_mass_mₑ": 0.47, "electron_masses_by_direction_mₑ": {"at 8° from the normal to the bc plane": 0.45, "at 5° from [01−1]": 0.47, "at 6° from [011]": 0.5}, "electron_density_of_states_mass_mₑ": 0.34, "effective_density_of_conduction_states_at_300_K_per_cm3": 4.9e+18, "distance_to_the_next_conduction_band_of_its_spin_eV": 1.15, "distance_to_the_conduction_bottom_of_the_other_spin_eV": 0.04, "hole_mass_mₑ": 33, "hole_masses_by_direction_mₑ": {"along a": 19, "at 17° from [01−1]": 44, "at 18° from [011]": "over 50"}, "hole_density_of_states_mass_mₑ": 11, "effective_density_of_valence_states_at_300_K_per_cm3": 9.1e+20, "distance_to_the_next_valence_band_of_its_spin_eV": 0.0, "distance_to_the_valence_top_of_the_other_spin_eV": 0.02}, "structure": {"cell": {"a": 5.054, "b": 11.42, "c": 11.435, "alpha": 97.07, "beta": 93.26, "gamma": 93.27}, "sites": [["Zn", "1a", 0, 0, 0], ["Zn", "2i", 0.0665, 0.2423, 0.8814], ["Zn", "2i", 0.0778, 0.7428, 0.3749], ["Zn", "2i", 0.4163, 0.1216, 0.2581], ["Zn", "2i", 0.422, 0.6237, 0.7565], ["Mn", "1e", 0.5, 0.5, 0], ["Mn", "1f", 0.5, 0, 0.5], ["Mn", "1g", 0, 0.5, 0.5], ["P", "2i", 0.0368, 0.0025, 0.7002], ["P", "2i", 0.0347, 0.5011, 0.1954], ["P", "2i", 0.4655, 0.3032, 0.4993], ["P", "2i", 0.4749, 0.8076, 0.9961], ["O", "2i", 0.0436, 0.1393, 0.7246], ["O", "2i", 0.0435, 0.6381, 0.219], ["O", "2i", 0.0632, 0.0519, 0.1909], ["O", "2i", 0.0685, 0.5518, 0.6955], ["O", "2i", 0.1621, 0.0431, 0.4029], ["O", "2i", 0.1602, 0.5452, 0.9085], ["O", "2i", 0.1828, 0.3286, 0.5338], ["O", "2i", 0.1958, 0.8364, 0.0338], ["O", "2i", 0.3179, 0.4667, 0.1704], ["O", "2i", 0.3184, 0.9688, 0.6719], ["O", "2i", 0.3237, 0.0894, 0.9619], ["O", "2i", 0.3389, 0.5928, 0.4553], ["O", "2i", 0.431, 0.8057, 0.4472], ["O", "2i", 0.4247, 0.3015, 0.9495], ["O", "2i", 0.4566, 0.2784, 0.3626], ["O", "2i", 0.4582, 0.78, 0.8597]], "relaxed_in": "r²SCAN+U (U = 1.7 eV on Mn)", "starting_structure": "a calculated one from the Materials Project"}, "ground_state": {"method": "r²SCAN+U", "program": "dft", "energy_above_hull_meV_per_atom": 1, "magnetic_order": "ferrimagnetic", "kind_of_order_is_decided_in_this_method": false}, "notes_on_the_results": {"notes": ["Holes: 18.6 mₑ along a, 44.4 at 17° from [01−1] and 69 at 18° from [011], with a harmonic mean of 33.1. Their density-of-states mass, that of one band with both spins which would hold as many carriers as all their valleys do, is 11.0 mₑ. At the edge's own wavevector, the next band of its spin lies 0.49 eV lower. Among the states within 0.1 eV of the edge, that vertical distance falls to zero. The other spin's edge lies about 0.02 eV lower.", "The remaining notes are on the crystal's structure and ground state.", "The magnetic order is undecided, since the lowest states are too close to rank with confidence."], "on_the_method": {"known_error": "We have no test on magnets or on bands as narrow as its holes', whose masses depend strongly on the functional and the U, and whose real carriers often hop as small polarons."}}, "run_times": {"this_property": ["r²SCAN+U single point with band energies, 8 runs (52 atoms, 72 k-points, spin-polarised): from 2.0 min (bands at 43 k-points) to 4.9 min (bands at 160 k-points) on 16 vCPUs (AMD EPYC), summing to 27 min.", "BoltzTraP2, band interpolation and Boltzmann transport (52 atoms, 7 bands, 407 irreducible k-points): 6 s on 4 vCPUs (AMD EPYC).", "Together these used 7.3 vCPU-hours."]}}